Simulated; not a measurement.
{"formula": "ScHfSb", "space_group": "I4/mmm", "property": "Bader charges", "method": {"name": "r²SCAN, with Bader's analysis of the density", "program": "our DFT code", "known_error": "In our tests on over 100 crystals, our DFT code's and VASP's mean charges of an element differed by 0.01 e in the median, and by about 0.3 e at most, in perchlorates, where our DFT code's match a calculation with all the electrons."}, "notes": ["A Bader charge is not an oxidation state: in a salt it's usually smaller, and in an alloy it also counts how the atoms share the space.", "Our own script averages the atoms' charges, and gives any maximum of the density on a bond between two like atoms of a non-metal or metalloid to those atoms.", "Electrons between the atoms, as in an electride, count as an atom's unless the density has a maximum there.", "The values leave out spin–orbit coupling."], "caution": "The crystal's structure or ground state is in some doubt; see the notes after the results.", "structure": {"cell": {"a": 4.153, "c": 15.791}, "sites": [["Sc", "4e", 0, 0, 0.1734], ["Hf", "4c", 0, 0.5, 0], ["Sb", "4e", 0, 0, 0.3603]], "relaxed_in": "r²SCAN", "starting_structure": "a calculated one from the Alexandria database"}, "values": {"mean_charges_e": {"Sc": 1.44, "Hf": 0.5, "Sb": -1.94}, "mean_basin_volumes_Å3": {"Sc": 13.0, "Hf": 19.6, "Sb": 35.5}}, "ground_state": {"method": "r²SCAN", "program": "our DFT code", "energy_above_hull_meV_per_atom": 33, "magnetic_order": "none"}, "notes_on_the_results": {"notes": ["The remaining notes are on the crystal's structure and ground state.", "Another structure of this formula, one from Alexandria in space group P4/nmm, lies 15 meV per atom below the crystal."]}, "run_times": {"this_property": ["Our DFT code, r²SCAN single point with Bader charges (6 atoms, 800 k-points): 24 s on 4 vCPUs (Intel Xeon)."]}}